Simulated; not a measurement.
{"material": "CoAl(110) on VC(001) (rock salt structure)", "family": "metal films on conducting carbides and nitrides", "design": {"metal": "CoAl(110)", "substrate": "VC(001)"}, "interface": "CoAl(110) on VC(001) (rock salt structure)", "metal_structure": "caesium chloride", "model": "A clean film on a clean face, at 0 K. It is strained to a common cell with at least six of its atoms to a layer, and never to a smaller one or a multiple of that, even where the two lattices match, so it usually meets the face at many different sites. The work of adhesion is the work to part them, or twice the metal's surface energy if that is less. The contact angle follows from it by the Young–Dupré equation.", "method": "r²SCAN+rVV10 with PAW at 450 eV, in the DFT code. The learned potential PET-MAD searched for the face's reconstruction and the film's placing, and DFT relaxed the lowest that it found, with the ceramic's lower half held and the film's outer layers rigid. There is no dipole correction. Each material's crystal and surface energy, and an insulator's band edges, were calculated once beforehand, and aren't among this design's timed runs.", "check_against_measurements": {"summary": "The work of adhesion was compared with published wetting, mostly read at second hand (Samsonov 1980, Xiao 1996, Nicholas 1998, Frage 2002, and others). Nearly all is of liquid drops, whose works were divided by 0.78, the median ratio of the liquids' measured tensions to the calculated surface energies. Only six pairs on these crystals were scored, too few for a verdict. Changes between Ag, Cu, Co and Ni on TiN were 0.89 J/m² off, against 1.68 for predicting none. The one change of substrate was 2.7 J/m² off, against a single doubtful angle for Co on ZrN, so the least change is supported only for a change of metal. On TiN and TiC, Ag, Cu, Co and Sn came out 0.5 to 1.2 J/m² too high. Pairs that reacted in the laboratory or were disputed were left out, though some are allowed here, such as Co on TiC. The angle was not scored, and the height is unchecked. Those six are all on the rock salt structure. Two that were found later, Cu on Mo₂C and Ag on Ti₂SnC, were missed by 0.1 and 0.2 J/m². The second was calculated to wet fully, so its value is just twice silver's surface energy. The other structures are unchecked, as are films of Sb, Bi and compounds.", "properties": {"work of adhesion": {"bar": "missed, with an error in a change of 1.30 J/m² where at most 0.45 was allowed, on 4 independent changes where 8 were needed", "least_change_taken_as_resolved": "1.5 J/m²"}}}, "warnings": ["The film is perfectly ordered, and none of its elements is let gather at a face. Its contact angle is only formal."], "work_of_adhesion_J_per_m2": 2.81, "work_to_part_J_per_m2": 2.81, "work_to_part_before_sides_relax_J_per_m2": 3.86, "work_to_part_by_PET_MAD_J_per_m2": 2.27, "given_back_as_sides_relax_J_per_m2": {"film": 0.47, "ceramic": 0.58}, "contact_angle_degrees": 87, "metal_surface_energy_J_per_m2": 2.67, "ceramic_surface_energy_mean_of_both_faces_J_per_m2": 1.71, "first_layer_above_highest_ceramic_atom_angstrom": 1.48, "first_layer_to_nearest_ceramic_atom": {"Al–C": {"least_angstrom": 2.14, "mean_angstrom": 2.25, "film_atoms": 7, "film_atoms_near_the_least": 7, "near_means_within_angstrom": 0.35}, "Al–V": {"least_angstrom": 2.51, "mean_angstrom": 2.63, "film_atoms": 7, "film_atoms_near_the_least": 7, "near_means_within_angstrom": 0.35}, "Co–C": {"least_angstrom": 1.92, "mean_angstrom": 2.04, "film_atoms": 7, "film_atoms_near_the_least": 7, "near_means_within_angstrom": 0.35}, "Co–V": {"least_angstrom": 2.47, "mean_angstrom": 2.56, "film_atoms": 7, "film_atoms_near_the_least": 7, "near_means_within_angstrom": 0.35}}, "in_the_top_angstrom_of_a_cell_of_the_bare_face": "1 C and 1 V", "area_angstrom2": 77.1, "film_principal_strains": [0.0385, -0.0559], "angle_as_laid_between_film_shortest_in_plane_bond_and_face_shortest_repeat_degrees": 5.2, "k_mesh": [4, 2, 1], "crystals": ["CoAl is indexed in Pm-3m, with a = 2.818 Å, as DFT relaxed it. It started from the Materials Project's entry mp-284, which PET-MAD relaxed first."], "structure_relaxed_by_PET_MAD": {"cell_angstrom": [[2.926, 5.852, 0.0], [-11.705, 2.926, 0.0], [0.0, 0.0, 25.367]], "elements": ["C", "C", "C", "C", "C", "C", "C", "C", "C", "V", "V", "V", "V", "V", "V", "V", "V", "V", "C", "C", "C", "C", "C", "C", "C", "C", "C", "V", "V", "V", "V", "V", "V", "V", "V", "V", "C", "C", "C", "C", "C", "C", "C", "C", "C", "V", "V", "V", "V", "V", "V", "V", "V", "V", "C", "C", "C", "C", "C", "C", "C", "C", "C", "V", "V", "V", "V", "V", "V", "V", "V", "V", "Al", "Al", "Al", "Al", "Al", "Al", "Al", "Co", "Co", "Co", "Co", "Co", "Co", "Co", "Al", "Al", "Al", "Al", "Al", "Al", "Al", "Co", "Co", "Co", "Co", "Co", "Co", "Co", "Al", "Al", "Al", "Al", "Al", "Al", "Al", "Co", "Co", "Co", "Co", "Co", "Co", "Co", "Al", "Al", "Al", "Al", "Al", "Al", "Al", "Co", "Co", "Co", "Co", "Co", "Co", "Co"], "positions_angstrom": [[-7.316, 4.389, 5.5], [-7.316, 7.315, 5.5], [-4.39, 4.389, 5.5], [-4.39, 7.315, 5.5], [-1.464, 4.389, 5.5], [-4.39, 1.463, 5.5], [-10.242, 4.389, 5.5], [1.462, 4.389, 5.5], [-1.464, 1.463, 5.5], [-8.779, 2.926, 5.676], [-8.779, 5.852, 5.676], [-5.853, 2.926, 5.676], [-5.853, 5.852, 5.676], [-2.927, 2.926, 5.676], [-2.927, 5.852, 5.676], [2.926, 5.852, 5.676], [-0.0, 2.926, 5.676], [-0.0, 5.852, 5.676], [-8.779, 2.926, 7.616], [-8.779, 5.852, 7.616], [-5.852, 2.926, 7.616], [-5.852, 5.852, 7.616], [-2.926, 2.926, 7.616], [-2.926, 5.852, 7.616], [0.0, 0.0, 7.616], [-0.0, 2.926, 7.616], [-0.0, 5.852, 7.616], [-7.316, 4.389, 7.616], [-7.316, 7.316, 7.616], [-4.389, 4.389, 7.616], [-4.389, 7.316, 7.616], [-1.463, 4.389, 7.616], [-4.389, 1.463, 7.616], [-10.242, 4.389, 7.616], [1.463, 4.389, 7.616], [-1.463, 1.463, 7.616], [-7.324, 4.396, 9.689], [-7.324, 7.314, 9.705], [-4.39, 4.388, 9.639], [-4.388, 7.321, 9.678], [-1.463, 4.384, 9.64], [-4.389, 1.459, 9.671], [-10.234, 4.384, 9.703], [1.471, 4.377, 9.689], [-1.464, 1.452, 9.677], [-8.791, 2.945, 9.686], [-8.783, 5.851, 9.604], [-5.853, 2.919, 9.668], [-5.86, 5.878, 9.654], [-2.931, 2.919, 9.644], [-2.927, 5.858, 9.645], [0.006, -0.021, 9.692], [0.008, 2.902, 9.656], [0.001, 5.859, 9.668], [-8.738, 2.902, 12.132], [-8.78, 5.849, 12.367], [-5.832, 2.944, 11.778], [-5.818, 5.857, 11.79], [-2.937, 2.967, 11.973], [-2.917, 5.809, 11.972], [2.881, 5.874, 12.134], [-0.033, 2.918, 11.791], [-0.022, 5.832, 11.78], [-7.238, 4.422, 11.643], [-7.278, 7.328, 11.681], [-4.421, 4.39, 11.564], [-4.337, 7.286, 11.642], [-1.431, 4.386, 11.566], [-4.389, 1.464, 11.641], [-10.274, 4.374, 11.678], [1.386, 4.357, 11.643], [-1.513, 1.489, 11.641], [-2.775, 6.679, 13.896], [-9.687, 7.579, 14.04], [-11.859, 10.876, 13.895], [-5.3, 5.429, 13.835], [-7.318, 8.779, 13.895], [-12.262, 6.273, 13.836], [-4.948, 9.977, 14.039], [-11.947, 8.595, 13.676], [-7.571, 6.356, 13.938], [-9.464, 9.822, 13.913], [-14.634, 7.315, 13.648], [-5.172, 7.734, 13.912], [-9.992, 5.348, 13.938], [-2.69, 8.96, 13.675], [-13.371, 7.947, 15.798], [-8.782, 5.85, 15.948], [-10.86, 9.214, 15.862], [-4.191, 3.755, 15.798], [-6.284, 7.083, 15.902], [-8.353, 10.471, 15.902], [-3.777, 8.34, 15.862], [-13.17, 10.241, 15.841], [-8.532, 8.161, 15.94], [-10.646, 11.515, 15.841], [-3.989, 6.04, 15.84], [-6.103, 9.394, 15.94], [-11.085, 6.922, 15.889], [-6.476, 4.78, 15.89], [-2.719, 6.686, 17.874], [-9.826, 7.522, 17.874], [-11.916, 10.866, 17.874], [-5.228, 5.432, 17.874], [-7.318, 8.776, 17.874], [-12.334, 6.268, 17.874], [-4.81, 10.03, 17.874], [-12.125, 8.567, 17.874], [-7.527, 6.477, 17.874], [-9.617, 9.821, 17.874], [-14.633, 7.313, 17.874], [-5.018, 7.731, 17.874], [-10.035, 5.223, 17.874], [-2.51, 8.985, 17.874], [-13.379, 7.94, 19.867], [-8.781, 5.85, 19.867], [-10.871, 9.194, 19.867], [-4.182, 3.76, 19.867], [-6.273, 7.104, 19.867], [-8.363, 10.448, 19.867], [-3.764, 8.358, 19.867], [-13.17, 10.239, 19.867], [-8.572, 8.149, 19.867], [-10.662, 11.493, 19.867], [-3.974, 6.059, 19.867], [-6.064, 9.403, 19.867], [-11.08, 6.895, 19.867], [-6.482, 4.805, 19.867]]}, "structure_relaxed_by_DFT": {"cell_angstrom": [[2.926, 5.852, 0.0], [-11.705, 2.926, 0.0], [0.0, 0.0, 25.367]], "elements": ["C", "C", "C", "C", "C", "C", "C", "C", "C", "V", "V", "V", "V", "V", "V", "V", "V", "V", "C", "C", "C", "C", "C", "C", "C", "C", "C", "V", "V", "V", "V", "V", "V", "V", "V", "V", "C", "C", "C", "C", "C", "C", "C", "C", "C", "V", "V", "V", "V", "V", "V", "V", "V", "V", "C", "C", "C", "C", "C", "C", "C", "C", "C", "V", "V", "V", "V", "V", "V", "V", "V", "V", "Al", "Al", "Al", "Al", "Al", "Al", "Al", "Co", "Co", "Co", "Co", "Co", "Co", "Co", "Al", "Al", "Al", "Al", "Al", "Al", "Al", "Co", "Co", "Co", "Co", "Co", "Co", "Co", "Al", "Al", "Al", "Al", "Al", "Al", "Al", "Co", "Co", "Co", "Co", "Co", "Co", "Co", "Al", "Al", "Al", "Al", "Al", "Al", "Al", "Co", "Co", "Co", "Co", "Co", "Co", "Co"], "positions_angstrom": [[-7.316, 4.389, 5.5], [-7.316, 7.315, 5.5], [-4.39, 4.389, 5.5], [-4.39, 7.315, 5.5], [-1.464, 4.389, 5.5], [-4.39, 1.463, 5.5], [-10.242, 4.389, 5.5], [1.462, 4.389, 5.5], [-1.464, 1.463, 5.5], [-8.779, 2.926, 5.676], [-8.779, 5.852, 5.676], [-5.853, 2.926, 5.676], [-5.853, 5.852, 5.676], [-2.927, 2.926, 5.676], [-2.927, 5.852, 5.676], [2.926, 5.852, 5.676], [-0.0, 2.926, 5.676], [-0.0, 5.852, 5.676], [-8.779, 2.926, 7.616], [-8.779, 5.852, 7.616], [-5.852, 2.926, 7.616], [-5.852, 5.852, 7.616], [-2.926, 2.926, 7.616], [-2.926, 5.852, 7.616], [0.0, 0.0, 7.616], [0.0, 2.926, 7.616], [0.0, 5.852, 7.616], [-7.316, 4.389, 7.616], [-7.316, 7.316, 7.616], [-4.389, 4.389, 7.616], [-4.389, 7.316, 7.616], [-1.463, 4.389, 7.616], [-4.389, 1.463, 7.616], [-10.242, 4.389, 7.616], [1.463, 4.389, 7.616], [-1.463, 1.463, 7.616], [-7.326, 4.401, 9.7], [-7.321, 7.32, 9.719], [-4.389, 4.392, 9.65], [-4.394, 7.33, 9.693], [-1.463, 4.387, 9.65], [-4.39, 1.464, 9.678], [-10.236, 4.385, 9.719], [1.473, 4.377, 9.7], [-1.459, 1.448, 9.693], [-8.797, 2.959, 9.621], [-8.778, 5.852, 9.584], [-5.856, 2.912, 9.635], [-5.864, 5.887, 9.653], [-2.927, 2.917, 9.614], [-2.925, 5.862, 9.614], [0.019, -0.033, 9.617], [0.01, 2.891, 9.653], [0.002, 5.867, 9.635], [-8.719, 2.903, 12.183], [-8.779, 5.852, 12.398], [-5.828, 2.954, 11.774], [-5.818, 5.856, 11.765], [-2.936, 2.963, 11.962], [-2.916, 5.816, 11.961], [2.866, 5.876, 12.184], [-0.035, 2.922, 11.765], [-0.025, 5.825, 11.774], [-7.228, 4.415, 11.643], [-7.252, 7.354, 11.688], [-4.403, 4.392, 11.566], [-4.338, 7.28, 11.638], [-1.45, 4.387, 11.566], [-4.389, 1.463, 11.632], [-10.306, 4.351, 11.688], [1.376, 4.364, 11.642], [-1.514, 1.499, 11.639], [-2.775, 6.677, 13.911], [-9.7, 7.584, 14.051], [-11.856, 10.88, 13.911], [-5.299, 5.432, 13.849], [-7.316, 8.778, 13.937], [-12.259, 6.272, 13.848], [-4.931, 9.973, 14.051], [-11.958, 8.595, 13.673], [-7.575, 6.346, 13.92], [-9.471, 9.819, 13.923], [-14.632, 7.315, 13.631], [-5.161, 7.738, 13.922], [-9.983, 5.358, 13.92], [-2.674, 8.962, 13.674], [-13.376, 7.946, 15.816], [-8.779, 5.852, 15.956], [-10.858, 9.215, 15.882], [-4.181, 3.758, 15.816], [-6.283, 7.081, 15.916], [-8.349, 10.476, 15.916], [-3.774, 8.341, 15.881], [-13.168, 10.241, 15.849], [-8.539, 8.164, 15.951], [-10.648, 11.512, 15.86], [-3.984, 6.045, 15.86], [-6.093, 9.393, 15.95], [-11.091, 6.927, 15.9], [-6.467, 4.777, 15.9], [-2.718, 6.688, 17.893], [-9.824, 7.524, 17.893], [-11.914, 10.868, 17.893], [-5.226, 5.434, 17.893], [-7.316, 8.778, 17.893], [-12.332, 6.27, 17.893], [-4.808, 10.032, 17.893], [-12.123, 8.569, 17.893], [-7.525, 6.479, 17.893], [-9.615, 9.823, 17.893], [-14.631, 7.315, 17.893], [-5.017, 7.733, 17.893], [-10.033, 5.225, 17.893], [-2.508, 8.987, 17.893], [-13.377, 7.942, 19.885], [-8.779, 5.852, 19.885], [-10.869, 9.196, 19.885], [-4.181, 3.762, 19.885], [-6.271, 7.106, 19.885], [-8.361, 10.45, 19.885], [-3.763, 8.36, 19.885], [-13.168, 10.241, 19.885], [-8.57, 8.151, 19.885], [-10.66, 11.496, 19.885], [-3.972, 6.061, 19.885], [-6.062, 9.405, 19.885], [-11.078, 6.897, 19.885], [-6.48, 4.807, 19.885]]}, "notes_on_the_results": {"warnings": ["The ceramic's top, from which the height is taken, is at its highest C, and 0.60 Å above the bare face's. Of the atoms in its outer 1 Å, 5 of 9 C have risen by 0.17 to 0.61 Å. The rest have kept their heights within 0.1 Å."]}, "run_times": ["search of a film's placings with PET-MAD (128 atoms): 88 s on 16 vCPUs (Intel Xeon).", "r²SCAN+rVV10 relaxation of a slab, 5 runs (56 to 128 atoms): 23 to 421 s each on 16 vCPUs (AMD EPYC, Intel Xeon)."]}